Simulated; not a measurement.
{"material": "amorphous Ca₀.₉Sc₀.₁O₁.₀₅ on Si", "family": "amorphous insulators on silicon, germanium and other cubic channels", "design": {"channel": "Si", "host": "Ca", "guest": "Sc", "share": 0.1, "nitrogen": 0}, "what": "one periodic stack of amorphous Ca₀.₉Sc₀.₁O₁.₀₅ and Si(001), with two interfaces", "formula": "Ca54Sc6O79Si88", "method": "A stack is periodic, with two abrupt interfaces on Si(001), and has no native oxide, interlayer, hydrogen or fixed charge. The insulator has just enough extra anions to take the electrons of the faces' cut bonds. The insulator was melted and quenched between the faces by the learned potential PET-MAD, with every mass set to 25 u, under restraints that keep the channel whole, its back bonds free of anions, the anions apart and the film unpolarised. Then r²SCAN relaxed it for up to about eight steps at one k-point, with the channel's inner planes held, and lined up the two sides by the potentials at their atoms. The insulator's edges are medians over 6 cells of the glass alone, which PET-MAD quenched and r²SCAN relaxed. They are from PBE0 with 1/ε∞ of exact exchange, in one snapshot of PET-MAD's zero-point and 300 K vibrations. The channel's edges are HSE06's at r²SCAN's lattice, with the valence edge raised as spin–orbit coupling raises r²SCAN's. The code is our DFT code, but for the channel's lattice and spin–orbit shift and the glass's ε∞, which are VASP's.", "check_against_measurements": {"summary": "This method failed its check, against internal photoemission from one group on 12 channels and photoemission from seven groups on silicon. Between channels, a change in the insulator's conduction edge over the channel's valence edge was 0.68 eV off (root mean square), where 0.5 was allowed and predicting no change gives 0.70. A change of insulator was 0.69 eV off for electrons, against 0.64, and 0.87 for holes, against 0.92. Without silica, both were about twice as far off as predicting no change. Against internal photoemission, the conduction edges of insulators other than silica lay 0.5 eV too low on silicon, on average, and 0.5 eV too high on germanium. Barriers for holes were 0.7 eV too high on average, and Al₂O₃'s and HfO₂'s on silicon 0.9 to 2.3 eV too high. Nine of the alloy channels weren't compared, SiGe among them. The channel's gap, which the barrier for electrons subtracts, is unchecked, as are the density, the permittivity and the bonds.", "properties": {}}, "caveats": ["The potential feels no long-range field, and it sets where the ions near the interface end up, and so the interface's dipole. Melting eight pairs again in r²SCAN moved their mean barriers by up to 0.7 eV, and the standard errors leave that out.", "A stack has a gap if r²SCAN gives it over 0.3 eV at its one k-point. The others are averaged in, and the mean is unsound if they are the majority.", "By our own rule, a cell is partly crystallised if its cations' strongest Bragg peak is over half a perfect crystal's. Glassy ones have 0.15 to 0.4 of it, and some lie between.", "The hybrid's gaps of these glasses can miss those of real films by about 2 eV either way. Silica's is 9.9 eV against a measured 8.9 (Afanas'ev and Stesmans, 2000)."], "this_stack": {"electron_barrier_ev": 0.492, "hole_barrier_ev": 3.363, "r2scan_gap_at_one_k_point_ev": 0.176}, "mean_of_all_stacks": {"electron_barrier_ev": 1.365, "hole_barrier_ev": 2.49, "percent_with_a_gap": 90.0}, "partly_crystallised": false, "strongest_bragg_peak_of_the_cations": 0.207, "mean_atom_of_the_channel_faces": {"bonds_to_insulator_anions": 2.125, "bonds_to_insulator_cations": 0.0, "bonds_along_the_face": 0.0, "share_with_under_four_bonds": 0.0}, "largest_force_left_ev_angstrom": 0.91, "quench_ps": 14.1, "structure_from_learned_potential": {"lattice_angstrom": [[10.88, 0.0, 0.0], [0.0, 10.88, 0.0], [0.0, 0.0, 34.9]], "sites_fractional": [["Si", 0.9833, 0.9823, 0.3885], ["Si", 0.2759, 0.2606, 0.3886], ["Si", 0.0014, 0.4705, 0.3928], ["Si", 0.2492, 0.7391, 0.3915], ["Si", 0.5458, 0.022, 0.3901], ["Si", 0.7563, 0.2529, 0.3921], ["Si", 0.4767, 0.4821, 0.3889], ["Si", 0.7872, 0.7643, 0.3923], ["Si", 0.1339, 0.3693, 0.3499], ["Si", 0.3875, 0.1181, 0.3524], ["Si", 0.1309, 0.8733, 0.3522], ["Si", 0.3772, 0.6271, 0.3499], ["Si", 0.6284, 0.3765, 0.3527], ["Si", 0.8774, 0.1276, 0.3509], ["Si", 0.6384, 0.8687, 0.3521], ["Si", 0.8937, 0.6223, 0.3541], ["Si", 0.0029, 0.2498, 0.3116], ["Si", 0.2528, 0.0011, 0.3131], ["Si", 0.0048, 0.7516, 0.3124], ["Si", 0.2514, 0.5019, 0.3114], ["Si", 0.5033, 0.2515, 0.3126], ["Si", 0.7526, 0.0014, 0.3119], ["Si", 0.5048, 0.7519, 0.3123], ["Si", 0.7547, 0.5047, 0.3141], ["Si", 0.125, 0.125, 0.2728], ["Si", 0.375, 0.375, 0.2728], ["Si", 0.125, 0.625, 0.2728], ["Si", 0.375, 0.875, 0.2728], ["Si", 0.625, 0.125, 0.2728], ["Si", 0.875, 0.375, 0.2728], ["Si", 0.625, 0.625, 0.2728], ["Si", 0.875, 0.875, 0.2728], ["Si", 0.0, 0.0, 0.2338], ["Si", 0.25, 0.25, 0.2338], ["Si", 0.0, 0.5, 0.2338], ["Si", 0.25, 0.75, 0.2338], ["Si", 0.5, 0.0, 0.2338], ["Si", 0.75, 0.25, 0.2338], ["Si", 0.5, 0.5, 0.2338], ["Si", 0.75, 0.75, 0.2338], ["Si", 0.125, 0.375, 0.1948], ["Si", 0.375, 0.125, 0.1948], ["Si", 0.125, 0.875, 0.1948], ["Si", 0.375, 0.625, 0.1948], ["Si", 0.625, 0.375, 0.1948], ["Si", 0.875, 0.125, 0.1948], ["Si", 0.625, 0.875, 0.1948], ["Si", 0.875, 0.625, 0.1948], ["Si", 0.0, 0.25, 0.1559], ["Si", 0.25, 0.0, 0.1559], ["Si", 0.0, 0.75, 0.1559], ["Si", 0.25, 0.5, 0.1559], ["Si", 0.5, 0.25, 0.1559], ["Si", 0.75, 0.0, 0.1559], ["Si", 0.5, 0.75, 0.1559], ["Si", 0.75, 0.5, 0.1559], ["Si", 0.125, 0.125, 0.1169], ["Si", 0.375, 0.375, 0.1169], ["Si", 0.125, 0.625, 0.1169], ["Si", 0.375, 0.875, 0.1169], ["Si", 0.625, 0.125, 0.1169], ["Si", 0.875, 0.375, 0.1169], ["Si", 0.625, 0.625, 0.1169], ["Si", 0.875, 0.875, 0.1169], ["Si", 0.9974, 0.0015, 0.0786], ["Si", 0.2453, 0.2544, 0.0791], ["Si", 0.9939, 0.5081, 0.0775], ["Si", 0.249, 0.7493, 0.0766], ["Si", 0.4997, 1.0, 0.078], ["Si", 0.7448, 0.2575, 0.0758], ["Si", 0.5017, 0.5005, 0.0766], ["Si", 0.7482, 0.7496, 0.0769], ["Si", 0.1182, 0.3795, 0.04], ["Si", 0.3705, 0.1264, 0.042], ["Si", 0.1159, 0.8721, 0.0391], ["Si", 0.3754, 0.6228, 0.037], ["Si", 0.624, 0.3849, 0.0327], ["Si", 0.8708, 0.1265, 0.0396], ["Si", 0.6198, 0.8757, 0.0375], ["Si", 0.8636, 0.6218, 0.0371], ["Si", 0.0131, 0.2343, 0.0017], ["Si", 0.2262, 0.0216, 0.0045], ["Si", 0.9634, 0.7711, 0.9996], ["Si", 0.2632, 0.4764, 1.0], ["Si", 0.4697, 0.2648, 0.0012], ["Si", 0.7653, 0.9852, 0.0005], ["Si", 0.5136, 0.734, 0.9967], ["Si", 0.6646, 0.5082, 0.9737], ["Ca", 0.8665, 0.9744, 0.6816], ["O", 0.3839, 0.5278, 0.8717], ["O", 0.2161, 0.7365, 0.8933], ["O", 0.846, 0.744, 0.5727], ["Ca", 0.1211, 0.0622, 0.6198], ["Ca", 0.8489, 0.5454, 0.5899], ["O", 0.1942, 0.3451, 0.743], ["O", 0.5032, 0.8417, 0.7386], ["Ca", 0.6993, 0.1468, 0.6117], ["O", 0.6324, 0.6506, 0.9839], ["Ca", 0.5779, 0.4186, 0.6171], ["O", 0.7738, 0.2066, 0.888], ["Ca", 0.5285, 0.5264, 0.8263], ["O", 0.6918, 0.5986, 0.7467], ["O", 0.2806, 0.3023, 0.5137], ["O", 0.677, 0.2169, 0.7453], ["Sc", 0.5727, 0.2262, 0.6931], ["O", 0.498, 0.9437, 0.8863], ["O", 0.0283, 0.0427, 0.4285], ["O", 0.9954, 0.7094, 0.4972], ["Ca", 0.3071, 0.0103, 0.4536], ["Ca", 0.6616, 0.2052, 0.8342], ["Ca", 0.3307, 0.8298, 0.6999], ["Ca", 0.3912, 0.3815, 0.9191], ["Ca", 0.0626, 0.7274, 0.5585], ["O", 0.5067, 0.2259, 0.6317], ["Sc", 0.2134, 0.429, 0.5535], ["O", 0.5559, 0.6105, 0.5949], ["O", 0.8753, 0.3817, 0.3937], ["O", 0.937, 0.4343, 0.7296], ["O", 0.5694, 0.4483, 0.9439], ["O", 0.512, 0.204, 0.961], ["O", 0.9024, 0.1159, 0.6299], ["O", 0.6138, 0.4139, 0.683], ["O", 0.7588, 0.774, 0.669], ["Ca", 0.6874, 0.0857, 0.4639], ["O", 0.2765, 0.9784, 0.9628], ["O", 0.6508, 0.9648, 0.5877], ["Ca", 0.1452, 0.1314, 0.9271], ["O", 0.3931, 0.0099, 0.513], ["Ca", 0.9912, 0.2443, 0.4413], ["O", 0.7664, 0.2621, 0.4405], ["O", 0.3395, 0.4572, 0.5948], ["O", 0.972, 0.2688, 0.5045], ["O", 0.9778, 0.1084, 0.7186], ["Sc", 0.6498, 0.8835, 0.8589], ["Ca", 0.773, 0.7143, 0.5058], ["O", 0.4483, 0.7805, 0.9572], ["O", 0.3127, 0.0707, 0.5859], ["Ca", 0.8462, 0.0231, 0.909], ["Sc", 0.2645, 0.9311, 0.5478], ["Ca", 0.9181, 0.2683, 0.6847], ["O", 0.7062, 0.4241, 0.8344], ["O", 0.1485, 0.2668, 0.5792], ["O", 0.5607, 0.7484, 0.5043], ["O", 0.7133, 0.0462, 0.9612], ["O", 0.2544, 0.5558, 0.5085], ["Ca", 0.1285, 0.1617, 0.5257], ["O", 0.7917, 0.4982, 0.9497], ["Sc", 0.6241, 0.8751, 0.694], ["Ca", 0.8614, 0.95, 0.5659], ["O", 0.074, 0.9488, 0.5679], ["Ca", 0.5133, 0.5646, 0.717], ["O", 0.6915, 0.9934, 0.8151], ["O", 0.5203, 0.9767, 0.4342], ["O", 0.1705, 0.9249, 0.4951], ["Ca", 0.673, 0.7783, 0.7754], ["O", 0.9728, 0.2798, 0.9591], ["Ca", 0.0168, 0.7955, 0.8951], ["Ca", 0.1754, 0.5489, 0.866], ["Ca", 0.989, 0.4971, 0.4989], ["O", 0.6489, 0.1291, 0.3968], ["Ca", 0.1921, 0.1512, 0.7081], ["O", 0.2159, 0.5275, 0.9587], ["O", 0.3224, 0.8127, 0.4259], ["O", 0.123, 0.1299, 0.9936], ["Ca", 0.3823, 0.2927, 0.7697], ["Ca", 0.5847, 0.9445, 0.5275], ["O", 0.0373, 0.994, 0.8994], ["Ca", 0.3624, 0.0783, 0.8581], ["Ca", 0.9753, 0.32, 0.6037], ["O", 0.5205, 0.5387, 0.4297], ["O", 0.2245, 0.2175, 0.4303], ["O", 0.7601, 0.3472, 0.5877], ["O", 0.9304, 0.4765, 0.6482], ["Ca", 0.114, 0.4684, 0.6827], ["O", 0.884, 0.8757, 0.4058], ["O", 0.1245, 0.2759, 0.6606], ["Ca", 0.2326, 0.7555, 0.9569], ["Ca", 0.888, 0.3592, 0.8585], ["Ca", 0.7494, 0.4054, 0.7674], ["O", 0.0486, 0.4487, 0.4374], ["O", 0.7975, 0.8242, 0.888], ["Ca", 0.2695, 0.4148, 0.4603], ["Ca", 0.4429, 0.0113, 0.6328], ["Ca", 0.4913, 0.9972, 0.9489], ["O", 0.4669, 0.1644, 0.812], ["O", 0.7346, 0.7057, 0.4319], ["Ca", 0.8423, 0.0893, 0.7671], ["O", 0.3726, 0.3756, 0.4012], ["Ca", 0.4401, 0.63, 0.5386], ["Ca", 0.5263, 0.7555, 0.4419], ["O", 0.7925, 0.9394, 0.503], ["O", 0.6245, 0.1651, 0.5192], ["Ca", 0.4319, 0.1879, 0.5398], ["O", 0.2803, 0.6188, 0.6972], ["Ca", 0.6642, 0.7746, 0.6109], ["O", 0.2962, 0.7616, 0.5689], ["O", 0.2926, 0.2184, 0.8948], ["Ca", 0.7705, 0.309, 0.5223], ["O", 0.0233, 0.7212, 0.9599], ["O", 0.784, 0.5042, 0.5001], ["O", 0.0401, 0.5092, 0.5642], ["O", 0.434, 0.4888, 0.7704], ["O", 0.4829, 0.8134, 0.6558], ["Ca", 0.1904, 0.7186, 0.4736], ["Ca", 0.5518, 0.0469, 0.7629], ["O", 0.7493, 0.9271, 0.7358], ["Ca", 0.9956, 0.5048, 0.9514], ["O", 0.3574, 0.3621, 0.9886], ["Ca", 0.9724, 0.9028, 0.474], ["Ca", 0.8089, 0.5757, 0.6928], ["O", 0.5967, 0.7183, 0.8424], ["Ca", 0.7667, 0.6121, 0.889], ["Sc", 0.0373, 0.3668, 0.773], ["O", 0.6415, 0.0531, 0.6734], ["O", 0.1656, 0.6399, 0.4134], ["Ca", 0.7264, 0.4875, 0.4395], ["Ca", 0.3727, 0.6589, 0.6225], ["Ca", 0.2474, 0.5497, 0.7602], ["Ca", 0.3002, 0.2724, 0.623], ["O", 0.2503, 0.9937, 0.6687], ["O", 0.9652, 0.5436, 0.8877], ["O", 0.9043, 0.2704, 0.7999], ["O", 0.1113, 0.493, 0.8063], ["O", 0.8702, 0.884, 0.9868], ["Ca", 0.7156, 0.2651, 0.9451], ["O", 0.4221, 0.1722, 0.7199], ["Ca", 0.4201, 0.7264, 0.8889]]}, "structure_after_r2scan": {"lattice_angstrom": [[10.88, 0.0, 0.0], [0.0, 10.88, 0.0], [0.0, 0.0, 34.9]], "sites_fractional": [["Si", 0.9773, 0.9742, 0.3888], ["Si", 0.274, 0.2466, 0.3893], ["Si", 0.0507, 0.4898, 0.4032], ["Si", 0.2274, 0.7239, 0.3875], ["Si", 0.526, 0.0017, 0.3885], ["Si", 0.7301, 0.2219, 0.3882], ["Si", 0.4708, 0.4696, 0.3893], ["Si", 0.7802, 0.7544, 0.39], ["Si", 0.1321, 0.3659, 0.3535], ["Si", 0.3809, 0.1101, 0.3508], ["Si", 0.1233, 0.871, 0.3506], ["Si", 0.3697, 0.6149, 0.3499], ["Si", 0.6256, 0.3734, 0.3517], ["Si", 0.8751, 0.1196, 0.3498], ["Si", 0.6321, 0.8604, 0.3512], ["Si", 0.886, 0.6194, 0.3492], ["Si", 0.001, 0.2508, 0.3128], ["Si", 0.2477, 0.997, 0.3118], ["Si", 0.9981, 0.7495, 0.3105], ["Si", 0.2448, 0.493, 0.3112], ["Si", 0.4995, 0.2469, 0.3122], ["Si", 0.7472, 0.9956, 0.3113], ["Si", 0.4976, 0.745, 0.3123], ["Si", 0.7508, 0.5014, 0.3122], ["Si", 0.125, 0.125, 0.2728], ["Si", 0.375, 0.375, 0.2728], ["Si", 0.125, 0.625, 0.2728], ["Si", 0.375, 0.875, 0.2728], ["Si", 0.625, 0.125, 0.2728], ["Si", 0.875, 0.375, 0.2728], ["Si", 0.625, 0.625, 0.2728], ["Si", 0.875, 0.875, 0.2728], ["Si", 0.0, 0.0, 0.2338], ["Si", 0.25, 0.25, 0.2338], ["Si", 0.0, 0.5, 0.2338], ["Si", 0.25, 0.75, 0.2338], ["Si", 0.5, 0.0, 0.2338], ["Si", 0.75, 0.25, 0.2338], ["Si", 0.5, 0.5, 0.2338], ["Si", 0.75, 0.75, 0.2338], ["Si", 0.125, 0.375, 0.1948], ["Si", 0.375, 0.125, 0.1948], ["Si", 0.125, 0.875, 0.1948], ["Si", 0.375, 0.625, 0.1948], ["Si", 0.625, 0.375, 0.1948], ["Si", 0.875, 0.125, 0.1948], ["Si", 0.625, 0.875, 0.1948], ["Si", 0.875, 0.625, 0.1948], ["Si", 0.0, 0.25, 0.1559], ["Si", 0.25, 0.0, 0.1559], ["Si", 0.0, 0.75, 0.1559], ["Si", 0.25, 0.5, 0.1559], ["Si", 0.5, 0.25, 0.1559], ["Si", 0.75, 0.0, 0.1559], ["Si", 0.5, 0.75, 0.1559], ["Si", 0.75, 0.5, 0.1559], ["Si", 0.125, 0.125, 0.1169], ["Si", 0.375, 0.375, 0.1169], ["Si", 0.125, 0.625, 0.1169], ["Si", 0.375, 0.875, 0.1169], ["Si", 0.625, 0.125, 0.1169], ["Si", 0.875, 0.375, 0.1169], ["Si", 0.625, 0.625, 0.1169], ["Si", 0.875, 0.875, 0.1169], ["Si", 0.9982, 0.0007, 0.0789], ["Si", 0.2472, 0.2526, 0.0788], ["Si", 0.9944, 0.509, 0.0777], ["Si", 0.2494, 0.7491, 0.0767], ["Si", 0.4997, 0.9998, 0.0783], ["Si", 0.7442, 0.2586, 0.0754], ["Si", 0.4999, 0.5011, 0.0768], ["Si", 0.7517, 0.7456, 0.0772], ["Si", 0.118, 0.3783, 0.0405], ["Si", 0.3716, 0.1239, 0.041], ["Si", 0.1149, 0.8696, 0.039], ["Si", 0.375, 0.6223, 0.0367], ["Si", 0.6195, 0.3875, 0.0325], ["Si", 0.8696, 0.1243, 0.0404], ["Si", 0.6195, 0.8713, 0.0394], ["Si", 0.8592, 0.612, 0.0361], ["Si", 0.0132, 0.2306, 0.0028], ["Si", 0.225, 0.0186, 0.0051], ["Si", 0.9618, 0.7671, 0.0009], ["Si", 0.2615, 0.4748, 0.9998], ["Si", 0.4694, 0.2666, 0.0012], ["Si", 0.7634, 0.979, 0.0028], ["Si", 0.5161, 0.7342, 0.9972], ["Si", 0.6488, 0.5072, 0.9724], ["Ca", 0.8568, 0.9468, 0.6861], ["O", 0.3678, 0.5027, 0.8702], ["O", 0.2207, 0.7292, 0.8935], ["O", 0.8328, 0.7263, 0.5699], ["Ca", 0.1036, 0.0443, 0.6216], ["Ca", 0.8387, 0.5256, 0.5858], ["O", 0.1797, 0.3271, 0.7471], ["O", 0.4893, 0.8215, 0.7401], ["Ca", 0.6846, 0.1217, 0.6148], ["O", 0.6378, 0.6543, 0.9832], ["Ca", 0.5633, 0.401, 0.6166], ["O", 0.7649, 0.1873, 0.8923], ["Ca", 0.5188, 0.5062, 0.8267], ["O", 0.6785, 0.5773, 0.7489], ["O", 0.2694, 0.2774, 0.5202], ["O", 0.6949, 0.195, 0.7355], ["Sc", 0.5597, 0.2108, 0.692], ["O", 0.5127, 0.9572, 0.8862], ["O", 0.0242, 0.0303, 0.4295], ["O", 0.9773, 0.6797, 0.4927], ["Ca", 0.2873, 0.9771, 0.4548], ["Ca", 0.61, 0.1619, 0.8482], ["Ca", 0.3173, 0.8113, 0.701], ["Ca", 0.3933, 0.3624, 0.9187], ["Ca", 0.0485, 0.71, 0.553], ["O", 0.4916, 0.2086, 0.6323], ["Sc", 0.1998, 0.4151, 0.5558], ["O", 0.5442, 0.5944, 0.5959], ["O", 0.9138, 0.4364, 0.4142], ["O", 0.9241, 0.4193, 0.7289], ["O", 0.5489, 0.487, 0.9383], ["O", 0.5199, 0.2159, 0.9601], ["O", 0.8841, 0.0975, 0.6367], ["O", 0.6031, 0.4009, 0.6822], ["O", 0.745, 0.7566, 0.6695], ["Ca", 0.6908, 0.0677, 0.4609], ["O", 0.2727, 0.9746, 0.9629], ["O", 0.6397, 0.9491, 0.5844], ["Ca", 0.1461, 0.123, 0.9274], ["O", 0.3725, 0.9893, 0.514], ["Ca", 0.9963, 0.2419, 0.4378], ["O", 0.7698, 0.2472, 0.4329], ["O", 0.3195, 0.441, 0.5995], ["O", 0.9554, 0.2503, 0.5011], ["O", 0.9727, 0.0751, 0.7241], ["Sc", 0.6487, 0.8679, 0.8603], ["Ca", 0.759, 0.6938, 0.5035], ["O", 0.4484, 0.7827, 0.9581], ["O", 0.2932, 0.0545, 0.5876], ["Ca", 0.8475, 0.0094, 0.9138], ["Sc", 0.2455, 0.9102, 0.5486], ["Ca", 0.8938, 0.2334, 0.6941], ["O", 0.6641, 0.3633, 0.8309], ["O", 0.1217, 0.2549, 0.5828], ["O", 0.5491, 0.7348, 0.5029], ["O", 0.7077, 0.0402, 0.9639], ["O", 0.2655, 0.5332, 0.5121], ["Ca", 0.1066, 0.1504, 0.5299], ["O", 0.7781, 0.4763, 0.9506], ["Sc", 0.6082, 0.8543, 0.6942], ["Ca", 0.8452, 0.9304, 0.5625], ["O", 0.0562, 0.9463, 0.5655], ["Ca", 0.5014, 0.5447, 0.7179], ["O", 0.6825, 0.9768, 0.8159], ["O", 0.4991, 0.955, 0.4324], ["O", 0.1617, 0.8673, 0.4963], ["Ca", 0.6618, 0.7597, 0.7757], ["O", 0.9676, 0.2735, 0.9602], ["Ca", 0.0187, 0.7872, 0.8955], ["Ca", 0.1632, 0.5424, 0.8653], ["Ca", 0.973, 0.4689, 0.4952], ["O", 0.6267, 0.1127, 0.3968], ["Ca", 0.1766, 0.1344, 0.7112], ["O", 0.2091, 0.5265, 0.9592], ["O", 0.2978, 0.774, 0.4261], ["O", 0.1226, 0.1274, 0.9933], ["Ca", 0.3635, 0.2706, 0.7746], ["Ca", 0.571, 0.9296, 0.5236], ["O", 0.0397, 0.9865, 0.898], ["Ca", 0.3392, 0.0343, 0.8591], ["Ca", 0.9513, 0.2958, 0.6113], ["O", 0.5125, 0.5216, 0.431], ["O", 0.2312, 0.1938, 0.4309], ["O", 0.7453, 0.3215, 0.5876], ["O", 0.9163, 0.4696, 0.6463], ["Ca", 0.0896, 0.4507, 0.6828], ["O", 0.8753, 0.8683, 0.4047], ["O", 0.1043, 0.2552, 0.6642], ["Ca", 0.23, 0.7552, 0.9583], ["Ca", 0.8508, 0.3383, 0.8584], ["Ca", 0.7301, 0.3759, 0.7677], ["O", 0.1194, 0.4469, 0.4446], ["O", 0.799, 0.8193, 0.8897], ["Ca", 0.3008, 0.3797, 0.4668], ["Ca", 0.4221, 0.9931, 0.6348], ["Ca", 0.4874, 0.0059, 0.9487], ["O", 0.4382, 0.1196, 0.8111], ["O", 0.7238, 0.6947, 0.4292], ["Ca", 0.832, 0.0711, 0.7721], ["O", 0.3731, 0.3588, 0.4014], ["Ca", 0.4291, 0.6249, 0.5405], ["Ca", 0.5131, 0.735, 0.4405], ["O", 0.7837, 0.9199, 0.5002], ["O", 0.6075, 0.1472, 0.5127], ["Ca", 0.4201, 0.1611, 0.5425], ["O", 0.2703, 0.6026, 0.6974], ["Ca", 0.6529, 0.7593, 0.6106], ["O", 0.2814, 0.7475, 0.5731], ["O", 0.3086, 0.1865, 0.8966], ["Ca", 0.7553, 0.2889, 0.5224], ["O", 0.0188, 0.7179, 0.96], ["O", 0.7668, 0.4828, 0.5006], ["O", 0.0283, 0.4987, 0.5596], ["O", 0.4256, 0.4652, 0.7711], ["O", 0.4681, 0.7949, 0.6569], ["Ca", 0.1755, 0.6668, 0.4708], ["Ca", 0.5436, 0.0292, 0.7618], ["O", 0.7339, 0.9085, 0.7374], ["Ca", 0.9872, 0.4989, 0.9535], ["O", 0.3557, 0.3611, 0.9872], ["Ca", 0.966, 0.8759, 0.4716], ["Ca", 0.7885, 0.5503, 0.6917], ["O", 0.594, 0.6955, 0.8489], ["Ca", 0.761, 0.6149, 0.8977], ["Sc", 0.0244, 0.369, 0.7748], ["O", 0.6131, 0.0284, 0.6733], ["O", 0.115, 0.6347, 0.4046], ["Ca", 0.7262, 0.474, 0.437], ["Ca", 0.3563, 0.6379, 0.6249], ["Ca", 0.2422, 0.5331, 0.7595], ["Ca", 0.2804, 0.2549, 0.6247], ["O", 0.2368, 0.9793, 0.6708], ["O", 0.9528, 0.5371, 0.8892], ["O", 0.8993, 0.2653, 0.8003], ["O", 0.101, 0.5033, 0.8046], ["O", 0.869, 0.8811, 0.9868], ["Ca", 0.7341, 0.2534, 0.9513], ["O", 0.4168, 0.1652, 0.7229], ["Ca", 0.425, 0.6836, 0.8959]]}, "definitions": "The barrier for holes is the channel's valence edge less the insulator's, and that for electrons is the insulator's conduction edge less the channel's. By our own rule, the glass's valence edge passes over one filled level for every 20 anions, which in oxides usually puts it 0.2 to 0.7 eV under the highest, and with nitrogen can put it further. Its conduction edge passes over up to as many empty levels that are spread over fewer than ten atoms.", "run_times": ["r²SCAN and HSE06 on the channel's crystal in our DFT code (8 atoms): 26 s on 16 vCPUs (Intel Xeon).", "melt, quench and vibrations of the glass with PET-MAD, 6 runs (115 atoms): 2,684 to 2,909 s each on 4 vCPUs (AMD EPYC).", "r²SCAN relaxation of the glass in our DFT code, 6 runs (115 atoms): 146 to 559 s each on 16 vCPUs (AMD EPYC, Intel Xeon).", "levels of the glass in our DFT code, once with HSE06 and twice with dielectric-dependent PBE0, 6 runs (115 atoms): 338 to 557 s each on 16 vCPUs (AMD EPYC, Intel Xeon).", "melt and quench of the insulator on the channel with PET-MAD, 10 runs (227 atoms): 669 to 2,847 s each on 16 vCPUs (AMD EPYC, Intel Xeon).", "r²SCAN relaxation of the stack in our DFT code, 10 runs (227 atoms): 162 to 442 s each on 16 vCPUs (AMD EPYC, Intel Xeon)."]}